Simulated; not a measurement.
{"material": "amorphous SiO₂/largely crystalline HfO₂ with an oxide layer of 50% Mg and 50% Tm, at 3.6×10¹⁴ cations/cm²", "family": "thinner and thicker dipole layers between amorphous silica and largely crystalline hafnia", "design": {"dopant": "Mg", "codopant": "Tm", "share": 50, "cations": 4}, "added_cations_1e14_per_cm2": {"Mg": 1.81, "Tm": 1.81}, "method": "Learned potentials made this structure. NEP89 quenched the two films, and PET-MAD relaxed them, and then, with every mass set to 25 u, melted the middle of the stack at 5000 K, held it at 3200 K for 4.5 ps, cooled it to 1400 K in 9 ps and then to 100 K, and relaxed it. r²SCAN in our DFT code at 500 eV (PAW, Γ point, dipole correction) then relaxed it for up to 12 steps, towards 0.12 eV/Å. Atoms tagged 0 stayed where the potentials put them, and those tagged 2 moved as one body. The undoped stacks' and crystalline oxides' values were calculated beforehand in our DFT code, with the same PAW files. A threshold shift is the vacuum step of a blank, which is the same stack with a layer of HfO₂, less this stack's. The learned potential is poor for open 4f shells, so it melted Lu in place of Tm, and only the DFT relaxation tells the two apart. There Tm is trivalent, with its 4f electrons held in the core, so their levels are left out of the gap. The blank's layer has as many cations as this one. What HSE06 adds to the blank is taken from a blank with eight. No cell was tested for whether bonds still join the silica to the hafnia.", "check_against_measurements": "At this dose the method failed its check. With La, Al and Y, mean shifts from the blank were 0.165 V off, where predicting no shift gives 0.166, though the three came out in the measured order. From the stack with no layer, which wasn't the check's zero, they were 0.05 V off. The measured values were interpolated or scaled from other doses, and the other elements and quantities are unchecked at this one. Measured with Mg alone, in other stacks: −0.2 V (Ritzenthaler et al., ICICDT 2015) and −0.5 V (Sato et al., VLSI Symposium 2008), both at unknown doses. No measured shift was compared for Tm.", "limits": "There is no silicon channel, gate metal or fixed charge, and the layer was put at the interface by hand. The potentials have no explicit long-range electrostatics. PET-MAD's energies favour large dipoles more than r²SCAN's do, so it probably exaggerates differences between layers. The slab's free faces can set its gap. The melt's height is fixed by an assumed volume for each oxide, which the added thickness mostly repeats.", "note": "This is one small glass. Its step scatters from glass to glass by 0.6 to 1.2 V, depending on the layer, so only the mean of many is a prediction. A state's shares are as our DFT code divides it among the atoms, and another division would give other shares.", "caution": "Some of these results are doubtful; see the notes after them.", "zero_of_the_shifts": "The blank only adds HfO₂ to HfO₂, which should shift nothing, yet its vacuum step lies 0.21 ± 0.05 V from that of the stack with no layer, for an unknown cause. So the zero of these shifts is unsure by about that much, and those from the blank were mostly more negative than the measured ones.", "threshold_shift_of_all_cells_V": {"mean": -0.26, "standard_error": 0.084, "cells": 127, "mean_from_the_stack_with_no_layer": -0.047}, "r2SCAN": {"vacuum_step_hafnia_less_silica_eV": -1.052, "slab_gap_eV": 4.274, "highest_filled_state_shares": {"O": 0.93, "Si": 0.01, "Hf": 0.05, "Mg": 0.01, "Tm": 0.0}, "lowest_empty_state_shares": {"O": 0.4, "Si": 0.0, "Hf": 0.6, "Mg": 0.0, "Tm": 0.0}, "threshold_shift_V": 0.093, "largest_force_left_eV_per_angstrom": 0.037, "dopants": {"Mg": {"effective_coordination_number": 4.11, "oxygen_bond_angstrom": 2.024, "share_of_its_oxygens_on_Si": 0.44, "share_of_its_oxygens_on_Hf": 0.89}, "Tm": {"effective_coordination_number": 5.33, "oxygen_bond_angstrom": 2.201, "share_of_its_oxygens_on_Si": 0.64, "share_of_its_oxygens_on_Hf": 0.55}}, "Si_O_Si_bridges": 42, "oxygens_on_one_Si": 12, "O_O_bonds": 0}, "structure_from_the_learned_potentials": {"cell_angstrom": [10.5, 10.5, 27.0], "elements": "O O O Si O O Si Si O O O O O O Si O O Si Si O O O Si O O Si Si Si Si O O O Si Si O O O O O O O O O Si O Si O O O O O O Si Si Si O Si O Si O Si O O Si O Si Si O O O O O O O Hf O O O Hf O O O Hf O O O O Hf Hf Hf O Hf Hf Hf O Hf Hf O Hf O Hf Hf O O O Hf Hf O O O O O Hf O O O Hf O O O Hf Hf O Hf O Hf Hf O O O O O O O O O Hf O O O O O O O Mg O O Tm Tm O O O Mg", "tags": "001010111011001110000110000011110101011110001100110011000111111100001100212122211211121222112121112111212212211112122212222121111112221122221212111111111", "positions_angstrom": [[1.993, 1.491, 8.614], [4.124, 2.274, 7.217], [3.262, 8.994, 9.735], [9.264, 4.665, 5.693], [8.722, 8.727, 9.569], [5.684, 2.677, 5.186], [4.722, 9.14, 9.037], [4.378, 4.113, 10.838], [8.004, 0.671, 9.967], [8.797, 4.752, 7.248], [7.682, 7.69, 16.629], [0.708, 6.034, 9.79], [2.145, 7.383, 7.678], [10.11, 0.345, 8.37], [6.071, 6.315, 9.62], [0.657, 5.574, 12.43], [3.642, 3.41, 9.519], [0.971, 0.713, 7.607], [4.201, 2.12, 5.612], [4.209, 0.537, 5.25], [8.827, 8.846, 5.703], [5.76, 3.588, 11.551], [8.724, 10.207, 8.912], [0.707, 1.694, 6.324], [6.186, 9.282, 5.682], [2.077, 8.446, 6.445], [9.853, 7.606, 6.013], [4.667, 9.713, 6.07], [2.151, 0.307, 12.864], [9.567, 2.846, 16.206], [7.114, 6.975, 10.765], [6.765, 5.109, 8.727], [0.854, 7.152, 8.642], [9.049, 3.221, 11.237], [7.365, 2.613, 7.317], [4.78, 5.651, 10.389], [4.688, 10.034, 7.659], [5.375, 10.124, 10.157], [1.837, 7.663, 11.588], [0.784, 8.561, 9.511], [3.626, 0.894, 12.203], [10.065, 7.369, 7.639], [2.804, 2.816, 5.039], [7.881, 3.848, 8.234], [4.608, 9.034, 12.48], [7.704, 0.552, 11.545], [1.689, 9.894, 7.049], [1.978, 3.761, 7.316], [8.637, 4.453, 12.22], [5.476, 7.686, 8.87], [3.549, 8.567, 5.769], [7.71, 10.076, 7.706], [4.898, 10.363, 11.693], [0.568, 6.685, 11.318], [2.926, 2.761, 8.184], [8.186, 3.61, 5.02], [1.425, 3.113, 5.93], [7.943, 9.45, 11.915], [8.289, 8.122, 10.992], [6.172, 8.418, 14.638], [6.785, 7.165, 15.373], [8.486, 1.857, 12.079], [6.169, 0.834, 12.118], [1.912, 8.944, 10.598], [9.304, 6.249, 5.276], [7.235, 2.443, 5.694], [7.643, 9.903, 6.095], [7.726, 0.898, 5.404], [8.48, 3.371, 9.663], [3.373, 3.858, 12.128], [0.268, 4.088, 5.36], [0.856, 7.983, 5.461], [8.386, 4.739, 21.928], [9.521, 8.247, 18.348], [1.842, 2.986, 21.552], [4.539, 4.713, 18.126], [8.384, 1.24, 21.923], [0.37, 9.988, 20.166], [9.757, 8.237, 20.453], [4.024, 1.266, 18.262], [4.015, 9.911, 16.404], [0.368, 2.989, 20.164], [4.35, 9.113, 14.522], [7.667, 6.266, 14.283], [6.709, 2.484, 17.009], [3.093, 9.994, 19.968], [9.781, 5.971, 16.142], [1.842, 9.987, 21.554], [1.843, 6.486, 21.547], [7.093, 6.487, 21.555], [6.065, 3.921, 14.4], [3.156, 3.165, 17.814], [4.509, 8.239, 20.45], [2.794, 9.661, 17.918], [3.137, 8.239, 21.92], [8.426, 2.996, 17.847], [9.798, 6.052, 14.023], [1.915, 7.932, 17.43], [7.089, 2.986, 21.552], [5.55, 6.27, 16.059], [8.731, 6.446, 17.79], [0.484, 4.388, 16.523], [0.694, 1.238, 21.98], [4.294, 8.209, 18.356], [3.137, 4.736, 21.918], [9.756, 1.237, 20.452], [0.348, 1.223, 15.7], [5.945, 8.241, 21.98], [5.618, 2.986, 20.162], [2.376, 9.692, 13.981], [1.48, 2.548, 16.899], [9.571, 7.328, 11.629], [5.327, 0.958, 16.587], [3.095, 6.489, 19.964], [9.331, 0.013, 15.863], [5.621, 6.489, 20.165], [4.504, 1.236, 20.452], [0.696, 4.74, 21.978], [0.132, 3.028, 11.15], [8.344, 9.988, 19.969], [7.092, 9.987, 21.552], [9.754, 4.738, 20.453], [8.387, 8.237, 21.926], [5.819, 4.268, 16.377], [0.696, 8.235, 21.978], [3.538, 6.719, 17.23], [8.57, 9.924, 17.605], [0.558, 4.381, 14.548], [9.809, 4.614, 18.325], [4.264, 2.889, 16.161], [6.715, 10.32, 17.375], [8.343, 6.487, 19.97], [0.371, 6.487, 20.158], [5.944, 4.737, 21.977], [7.423, 4.866, 17.5], [1.38, 10.347, 16.622], [4.508, 4.737, 20.448], [5.943, 1.237, 21.978], [3.09, 2.983, 19.965], [3.135, 1.239, 21.928], [2.235, 5.048, 17.221], [8.34, 2.991, 19.968], [1.331, 1.501, 13.669], [5.623, 9.988, 20.159], [6.906, 4.866, 12.883], [9.342, 1.2, 18.338], [0.131, 7.676, 14.315], [5.004, 2.473, 13.309], [1.336, 3.585, 12.672], [5.146, 0.705, 14.6], [3.355, 7.532, 15.36], [1.501, 10.249, 11.473], [1.466, 8.463, 15.428]]}, "structure_after_r2SCAN": {"cell_angstrom": [10.5, 10.5, 27.0], "elements": "O O O Si O O Si Si O O O O O O Si O O Si Si O O O Si O O Si Si Si Si O O O Si Si O O O O O O O O O Si O Si O O O O O O Si Si Si O Si O Si O Si O O Si O Si Si O O O O O O O Hf O O O Hf O O O Hf O O O O Hf Hf Hf O Hf Hf Hf O Hf Hf O Hf O Hf Hf O O O Hf Hf O O O O O Hf O O O Hf O O O Hf Hf O Hf O Hf Hf O O O O O O O O O Hf O O O O O O O Mg O O Tm Tm O O O Mg", "tags": "001010111011001110000110000011110101011110001100110011000111111100001100212122211211121222112121112111212212211112122212222121111112221122221212111111111", "positions_angstrom": [[1.993, 1.491, 8.614], [4.124, 2.274, 7.217], [3.343, 8.94, 9.705], [9.264, 4.665, 5.693], [8.771, 8.658, 9.52], [5.684, 2.677, 5.186], [4.79, 9.072, 8.99], [4.535, 3.966, 10.834], [8.076, 0.601, 9.972], [8.797, 4.752, 7.248], [8.0, 7.187, 16.503], [0.774, 5.943, 9.677], [2.145, 7.383, 7.678], [10.11, 0.345, 8.37], [6.122, 6.264, 9.644], [0.879, 5.253, 12.211], [3.684, 3.377, 9.518], [0.971, 0.713, 7.607], [4.201, 2.12, 5.612], [4.209, 0.537, 5.25], [8.827, 8.846, 5.703], [5.924, 3.392, 11.478], [8.754, 10.148, 8.892], [0.707, 1.694, 6.324], [6.186, 9.282, 5.682], [2.077, 8.446, 6.445], [9.853, 7.606, 6.013], [4.667, 9.713, 6.07], [2.381, -0.009, 12.831], [9.924, 2.323, 15.931], [7.215, 6.913, 10.731], [6.783, 5.062, 8.73], [0.854, 7.152, 8.642], [9.216, 3.037, 11.11], [7.365, 2.613, 7.317], [4.896, 5.542, 10.468], [4.688, 10.034, 7.659], [5.53, 10.027, 10.064], [1.976, 7.468, 11.479], [0.817, 8.533, 9.518], [3.81, 0.597, 12.14], [10.065, 7.369, 7.639], [2.804, 2.816, 5.039], [7.881, 3.848, 8.234], [4.902, 8.733, 12.267], [7.886, 0.422, 11.551], [1.689, 9.894, 7.049], [1.978, 3.761, 7.316], [8.919, 4.278, 12.126], [5.503, 7.594, 8.845], [3.549, 8.567, 5.769], [7.71, 10.076, 7.706], [5.118, 10.15, 11.619], [0.704, 6.482, 11.243], [2.926, 2.761, 8.184], [8.186, 3.61, 5.02], [1.425, 3.113, 5.93], [8.18, 9.332, 11.908], [8.439, 8.004, 10.951], [6.457, 7.956, 14.494], [7.071, 6.713, 15.245], [8.656, 1.738, 12.067], [6.342, 0.66, 12.069], [2.004, 8.802, 10.562], [9.304, 6.249, 5.276], [7.235, 2.443, 5.694], [7.643, 9.903, 6.095], [7.726, 0.898, 5.404], [8.535, 3.311, 9.615], [3.586, 3.602, 12.139], [0.268, 4.088, 5.36], [0.856, 7.983, 5.461], [8.844, 4.117, 21.654], [9.969, 7.642, 18.088], [2.3, 2.364, 21.278], [4.933, 4.092, 17.916], [8.842, 0.618, 21.65], [0.829, 9.365, 19.893], [10.215, 7.614, 20.179], [4.447, 0.7, 17.991], [4.406, 9.333, 16.182], [0.827, 2.366, 19.891], [4.626, 8.611, 14.284], [7.944, 5.836, 14.164], [7.084, 1.935, 16.755], [3.552, 9.372, 19.695], [10.16, 5.465, 15.946], [2.301, 9.365, 21.28], [2.301, 5.864, 21.274], [7.552, 5.865, 21.282], [6.446, 3.501, 14.256], [3.538, 2.575, 17.546], [4.967, 7.617, 20.177], [3.191, 9.072, 17.684], [3.595, 7.617, 21.646], [8.819, 2.396, 17.587], [10.042, 5.595, 13.853], [2.303, 7.357, 17.167], [7.548, 2.364, 21.279], [5.869, 5.769, 15.915], [9.103, 5.878, 17.567], [0.862, 3.855, 16.267], [1.152, 0.616, 21.706], [4.697, 7.595, 18.088], [3.595, 4.114, 21.645], [10.215, 0.615, 20.179], [0.656, 0.656, 15.591], [6.404, 7.619, 21.707], [6.077, 2.364, 19.889], [2.636, 9.307, 13.864], [1.817, 2.018, 16.727], [9.712, 7.143, 11.517], [5.72, 0.393, 16.336], [3.554, 5.867, 19.691], [9.687, -0.617, 15.608], [6.079, 5.867, 19.892], [4.962, 0.614, 20.179], [1.154, 4.118, 21.704], [0.264, 2.731, 10.909], [8.803, 9.366, 19.696], [7.55, 9.365, 21.279], [10.213, 4.116, 20.179], [8.845, 7.615, 21.652], [6.203, 3.74, 16.223], [1.154, 7.612, 21.705], [3.904, 6.159, 16.938], [8.946, 9.287, 17.346], [0.842, 3.956, 14.308], [10.217, 4.015, 18.06], [4.627, 2.355, 15.857], [7.112, 9.781, 17.136], [8.802, 5.865, 19.696], [0.829, 5.865, 19.885], [6.403, 4.115, 21.704], [7.818, 4.29, 17.296], [1.74, 9.806, 16.498], [4.966, 4.115, 20.175], [6.401, 0.615, 21.705], [3.548, 2.361, 19.692], [3.594, 0.617, 21.654], [2.665, 4.465, 16.884], [8.799, 2.369, 19.695], [1.592, 1.17, 13.648], [6.081, 9.366, 19.886], [7.138, 4.524, 12.756], [9.791, 0.598, 18.02], [0.384, 7.224, 14.108], [5.151, 2.178, 13.316], [1.526, 3.214, 12.444], [5.406, 0.223, 14.38], [3.665, 6.998, 15.055], [1.6, 10.066, 11.48], [1.76, 7.932, 15.22]]}, "notes_on_the_results": {"known_limit": "Where our DFT code holds a lanthanide's 4f shell in the core, it uses pslibrary's PAW files with an added f projector. That projector was set by agreement with VASP, so a repeat in VASP isn't wholly independent. "}, "run_times": ["melt and quench of 2 cells with the learned potential PET-MAD, 64 runs (153 atoms): 1,889 to 3,567 s each on 4 vCPUs (AMD EPYC, Intel Xeon).", "r²SCAN relaxation in our DFT code, 128 runs (153 atoms): 100 to 646 s each on 16 vCPUs (AMD EPYC, Intel Xeon).", "HSE06 single point in our DFT code, 4 runs (153 atoms): 414 to 759 s each on 16 vCPUs (AMD EPYC)."]}